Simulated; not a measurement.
{"series": "On LaF₃(0001), one La atom takes one HCOO after another", "what_changes": "their number", "about": "These values are gathered from the members' own records, and the series may have further members that aren't given here. A pair of members is compared in the methods that have both. The methods disagree on it if two put it in opposite orders, each by more than any stated margin, and it's otherwise too close to tell if one is within that margin. Signs are counted likewise. A percentage is null where the mean size is within the margin. Agreement between methods doesn't show that they're right.", "quantities": [{"quantity": "the energy to take up the last ligand from its acid, in eV", "methods_and_checks": ["A model of a step in thermal atomic layer etching. Materials and reagents are varied systematically, so this pair needn't be a known or workable etch. Each value is the energy of its equation's right side less the left, so a large positive one is a very unfavourable step. What isn't in square brackets is a gas. Each gas is the one written molecule, though some would condense or form dimers, as those of Al and Ga do strongly. Plane-wave PAW DFT, with no zero-point terms. Learned potentials proposed the structures, r²SCAN+rVV10 converged them, and any other method is a single point on those. RPBE has no dispersion term, so can put a state that dispersion binds, as it does a large adsorbed molecule, far too high. This sort missed our check against the temperatures at which chlorosilanes and TiCl₄ begin to etch fluoride powders, which tests only an order. Over 17 cases, the energy of an atom's whole removal from one flat face in r²SCAN+rVV10 put 28 of 38 like pairs (74%) in the measured order, where the mark was 75% and chance gives 50%. Those cases rest on seven slabs, and no other ligand or sort of surface was tested. With two or more ligands on the atom, one search alone can miss a far lower form. "], "members": [{"member": "1", "note": "[surface] + HCOOH → [La with 1 HCOO] + HF.", "r²SCAN+rVV10": 0.0, "HSE06-D3(BJ)": -0.05, "rev-vdW-DF2": 0.05, "RPBE": 0.41, "ωB97M-V": -0.06}, {"member": "2", "note": "[La with 1 HCOO] + HCOOH → [La with 2 HCOO] + HF.", "r²SCAN+rVV10": -0.15, "HSE06-D3(BJ)": -0.25, "rev-vdW-DF2": -0.14, "RPBE": 0.16, "ωB97M-V": -0.24}, {"member": "3", "note": "[La with 2 HCOO] + HCOOH → [La with 3 HCOO] + HF.", "r²SCAN+rVV10": -0.04, "HSE06-D3(BJ)": -0.07, "rev-vdW-DF2": 0.04, "RPBE": 0.48, "ωB97M-V": -0.1}], "agreement": {"margin": 0.03, "all methods but RPBE": {"on_each_member's_sign": {"agree": 1, "disagree": 2}, "on_each_pair's_order": {"agree": 2, "disagree": 0, "too_close_to_tell": 1}}, "all methods": {"on_each_member's_sign": {"agree": 0, "disagree": 3}, "on_each_pair's_order": {"agree": 2, "disagree": 1}}, "HSE06-D3(BJ) against r²SCAN+rVV10": {"on_each_member's_sign": {"agree": 2, "disagree": 0, "too_close_to_tell": 1}, "on_each_pair's_order": {"agree": 2, "disagree": 0, "too_close_to_tell": 1}, "mean_difference": -0.06, "mean_absolute_difference_as_percent_of_the_mean_size": 94.7, "mean_absolute_difference_in_changes_between_members_as_percent_of_their_mean_size": 46.7}, "rev-vdW-DF2 against r²SCAN+rVV10": {"on_each_member's_sign": {"agree": 1, "disagree": 1, "too_close_to_tell": 1}, "on_each_pair's_order": {"agree": 2, "disagree": 0, "too_close_to_tell": 1}, "mean_difference": 0.0467, "mean_absolute_difference_as_percent_of_the_mean_size": 73.7, "mean_absolute_difference_in_changes_between_members_as_percent_of_their_mean_size": 46.7}, "ωB97M-V against r²SCAN+rVV10": {"on_each_member's_sign": {"agree": 2, "disagree": 0, "too_close_to_tell": 1}, "on_each_pair's_order": {"agree": 3, "disagree": 0}, "mean_difference": -0.07, "mean_absolute_difference_as_percent_of_the_mean_size": 110.5, "mean_absolute_difference_in_changes_between_members_as_percent_of_their_mean_size": 20.0}, "RPBE against r²SCAN+rVV10": {"on_each_member's_sign": {"agree": 0, "disagree": 2, "too_close_to_tell": 1}, "on_each_pair's_order": {"agree": 2, "disagree": 1}, "mean_difference": 0.413, "mean_absolute_difference_as_percent_of_the_mean_size": 652.6, "mean_absolute_difference_in_changes_between_members_as_percent_of_their_mean_size": 140.0}}}, {"quantity": "the energy for the atom to leave with its ligands, in eV", "methods_and_checks": ["A model of a step in thermal atomic layer etching. Materials and reagents are varied systematically, so this pair needn't be a known or workable etch. Each value is the energy of its equation's right side less the left, so a large positive one is a very unfavourable step. What isn't in square brackets is a gas. Each gas is the one written molecule, though some would condense or form dimers, as those of Al and Ga do strongly. Plane-wave PAW DFT, with no zero-point terms. Learned potentials proposed the structures, r²SCAN+rVV10 converged them, and any other method is a single point on those. RPBE has no dispersion term, so can put a state that dispersion binds, as it does a large adsorbed molecule, far too high. This sort missed our check against the temperatures at which chlorosilanes and TiCl₄ begin to etch fluoride powders, which tests only an order. Over 17 cases, the energy of an atom's whole removal from one flat face in r²SCAN+rVV10 put 28 of 38 like pairs (74%) in the measured order, where the mark was 75% and chance gives 50%. Those cases rest on seven slabs, and no other ligand or sort of surface was tested. With two or more ligands on the atom, one search alone can miss a far lower form. "], "members": [{"member": "1", "note": "[La with 1 HCOO] → [vacancy] + LaF₂(HCOO).", "r²SCAN+rVV10": 6.12, "HSE06-D3(BJ)": 5.71, "rev-vdW-DF2": 5.14, "RPBE": 2.61, "ωB97M-V": 6.33}, {"member": "2", "note": "[La with 2 HCOO] → [vacancy] + LaF(HCOO)₂.", "r²SCAN+rVV10": 6.19, "HSE06-D3(BJ)": 5.87, "rev-vdW-DF2": 5.26, "RPBE": 2.55, "ωB97M-V": 6.46}, {"member": "3", "note": "[La with 3 HCOO] → [vacancy] + La(HCOO)₃.", "r²SCAN+rVV10": 6.28, "HSE06-D3(BJ)": 5.98, "rev-vdW-DF2": 5.33, "RPBE": 2.29, "ωB97M-V": 6.59}], "agreement": {"margin": 0.03, "all methods but RPBE": {"on_each_member's_sign": {"agree": 3, "disagree": 0}, "on_each_pair's_order": {"agree": 3, "disagree": 0}}, "all methods": {"on_each_member's_sign": {"agree": 3, "disagree": 0}, "on_each_pair's_order": {"agree": 0, "disagree": 3}}, "HSE06-D3(BJ) against r²SCAN+rVV10": {"on_each_member's_sign": {"agree": 3, "disagree": 0}, "on_each_pair's_order": {"agree": 3, "disagree": 0}, "mean_difference": -0.343, "mean_absolute_difference_as_percent_of_the_mean_size": 5.5, "mean_absolute_difference_in_changes_between_members_as_percent_of_their_mean_size": 68.8}, "rev-vdW-DF2 against r²SCAN+rVV10": {"on_each_member's_sign": {"agree": 3, "disagree": 0}, "on_each_pair's_order": {"agree": 3, "disagree": 0}, "mean_difference": -0.953, "mean_absolute_difference_as_percent_of_the_mean_size": 15.4, "mean_absolute_difference_in_changes_between_members_as_percent_of_their_mean_size": 31.2}, "ωB97M-V against r²SCAN+rVV10": {"on_each_member's_sign": {"agree": 3, "disagree": 0}, "on_each_pair's_order": {"agree": 3, "disagree": 0}, "mean_difference": 0.263, "mean_absolute_difference_as_percent_of_the_mean_size": 4.2, "mean_absolute_difference_in_changes_between_members_as_percent_of_their_mean_size": 62.5}, "RPBE against r²SCAN+rVV10": {"on_each_member's_sign": {"agree": 3, "disagree": 0}, "on_each_pair's_order": {"agree": 0, "disagree": 3}, "mean_difference": -3.71, "mean_absolute_difference_as_percent_of_the_mean_size": 59.9, "mean_absolute_difference_in_changes_between_members_as_percent_of_their_mean_size": 300.0}}}, {"quantity": "the energy of the whole removal from this site, in eV", "methods_and_checks": ["A model of a step in thermal atomic layer etching. Materials and reagents are varied systematically, so this pair needn't be a known or workable etch. Each value is the energy of its equation's right side less the left, so a large positive one is a very unfavourable step. What isn't in square brackets is a gas. Each gas is the one written molecule, though some would condense or form dimers, as those of Al and Ga do strongly. Plane-wave PAW DFT, with no zero-point terms. Learned potentials proposed the structures, r²SCAN+rVV10 converged them, and any other method is a single point on those. RPBE has no dispersion term, so can put a state that dispersion binds, as it does a large adsorbed molecule, far too high. This sort missed our check against the temperatures at which chlorosilanes and TiCl₄ begin to etch fluoride powders, which tests only an order. Over 17 cases, the energy of an atom's whole removal from one flat face in r²SCAN+rVV10 put 28 of 38 like pairs (74%) in the measured order, where the mark was 75% and chance gives 50%. Those cases rest on seven slabs, and no other ligand or sort of surface was tested. With two or more ligands on the atom, one search alone can miss a far lower form. "], "members": [{"member": "1", "note": "[surface] + HCOOH → [vacancy] + LaF₂(HCOO) + HF.", "r²SCAN+rVV10": 6.12, "HSE06-D3(BJ)": 5.66, "rev-vdW-DF2": 5.19, "RPBE": 3.02, "ωB97M-V": 6.27}, {"member": "2", "note": "[surface] + 2 HCOOH → [vacancy] + LaF(HCOO)₂ + 2 HF.", "r²SCAN+rVV10": 6.05, "HSE06-D3(BJ)": 5.56, "rev-vdW-DF2": 5.18, "RPBE": 3.11, "ωB97M-V": 6.16}, {"member": "3", "note": "[surface] + 3 HCOOH → [vacancy] + La(HCOO)₃ + 3 HF.", "r²SCAN+rVV10": 6.1, "HSE06-D3(BJ)": 5.6, "rev-vdW-DF2": 5.28, "RPBE": 3.34, "ωB97M-V": 6.18}], "agreement": {"margin": 0.03, "all methods but RPBE": {"on_each_member's_sign": {"agree": 3, "disagree": 0}, "on_each_pair's_order": {"agree": 0, "disagree": 1, "too_close_to_tell": 2}}, "all methods": {"on_each_member's_sign": {"agree": 3, "disagree": 0}, "on_each_pair's_order": {"agree": 0, "disagree": 2, "too_close_to_tell": 1}}, "HSE06-D3(BJ) against r²SCAN+rVV10": {"on_each_member's_sign": {"agree": 3, "disagree": 0}, "on_each_pair's_order": {"agree": 2, "disagree": 0, "too_close_to_tell": 1}, "mean_difference": -0.483, "mean_absolute_difference_as_percent_of_the_mean_size": 7.9, "mean_absolute_difference_in_changes_between_members_as_percent_of_their_mean_size": 57.1}, "rev-vdW-DF2 against r²SCAN+rVV10": {"on_each_member's_sign": {"agree": 3, "disagree": 0}, "on_each_pair's_order": {"agree": 1, "disagree": 0, "too_close_to_tell": 2}, "mean_difference": -0.873, "mean_absolute_difference_as_percent_of_the_mean_size": 14.3, "mean_absolute_difference_in_changes_between_members_as_percent_of_their_mean_size": 157.1}, "ωB97M-V against r²SCAN+rVV10": {"on_each_member's_sign": {"agree": 3, "disagree": 0}, "on_each_pair's_order": {"agree": 1, "disagree": 0, "too_close_to_tell": 2}, "mean_difference": 0.113, "mean_absolute_difference_as_percent_of_the_mean_size": 1.9, "mean_absolute_difference_in_changes_between_members_as_percent_of_their_mean_size": 100.0}, "RPBE against r²SCAN+rVV10": {"on_each_member's_sign": {"agree": 3, "disagree": 0}, "on_each_pair's_order": {"agree": 1, "disagree": 1, "too_close_to_tell": 1}, "mean_difference": -2.93, "mean_absolute_difference_as_percent_of_the_mean_size": 48.2, "mean_absolute_difference_in_changes_between_members_as_percent_of_their_mean_size": 485.7}}}, {"quantity": "the energy of the whole removal from the bulk crystal, in eV", "methods_and_checks": ["A model of a step in thermal atomic layer etching. Materials and reagents are varied systematically, so this pair needn't be a known or workable etch. Each value is the energy of its equation's right side less the left, so a large positive one is a very unfavourable step. What isn't in square brackets is a gas. Each gas is the one written molecule, though some would condense or form dimers, as those of Al and Ga do strongly. Plane-wave PAW DFT, with no zero-point terms. Learned potentials proposed the structures, r²SCAN+rVV10 converged them, and any other method is a single point on those. RPBE has no dispersion term, so can put a state that dispersion binds, as it does a large adsorbed molecule, far too high. This sort missed our check against the temperatures at which chlorosilanes and TiCl₄ begin to etch fluoride powders, which tests only an order. Over 17 cases, the energy of an atom's whole removal from one flat face in r²SCAN+rVV10 put 28 of 38 like pairs (74%) in the measured order, where the mark was 75% and chance gives 50%. Those cases rest on seven slabs, and no other ligand or sort of surface was tested. With two or more ligands on the atom, one search alone can miss a far lower form. "], "members": [{"member": "1", "note": "[La's share of the crystal] + HCOOH → LaF₂(HCOO) + HF.", "r²SCAN+rVV10": 4.39, "HSE06-D3(BJ)": 4.19, "rev-vdW-DF2": 3.8, "RPBE": 2.35, "ωB97M-V": 4.5}, {"member": "2", "note": "[La's share of the crystal] + 2 HCOOH → LaF(HCOO)₂ + 2 HF.", "r²SCAN+rVV10": 4.31, "HSE06-D3(BJ)": 4.1, "rev-vdW-DF2": 3.78, "RPBE": 2.45, "ωB97M-V": 4.39}, {"member": "3", "note": "[La's share of the crystal] + 3 HCOOH → La(HCOO)₃ + 3 HF.", "r²SCAN+rVV10": 4.36, "HSE06-D3(BJ)": 4.13, "rev-vdW-DF2": 3.89, "RPBE": 2.67, "ωB97M-V": 4.41}], "agreement": {"margin": 0.03, "all methods but RPBE": {"on_each_member's_sign": {"agree": 3, "disagree": 0}, "on_each_pair's_order": {"agree": 0, "disagree": 1, "too_close_to_tell": 2}}, "all methods": {"on_each_member's_sign": {"agree": 3, "disagree": 0}, "on_each_pair's_order": {"agree": 0, "disagree": 2, "too_close_to_tell": 1}}, "HSE06-D3(BJ) against r²SCAN+rVV10": {"on_each_member's_sign": {"agree": 3, "disagree": 0}, "on_each_pair's_order": {"agree": 1, "disagree": 0, "too_close_to_tell": 2}, "mean_difference": -0.213, "mean_absolute_difference_as_percent_of_the_mean_size": 4.9, "mean_absolute_difference_in_changes_between_members_as_percent_of_their_mean_size": 37.5}, "rev-vdW-DF2 against r²SCAN+rVV10": {"on_each_member's_sign": {"agree": 3, "disagree": 0}, "on_each_pair's_order": {"agree": 1, "disagree": 0, "too_close_to_tell": 2}, "mean_difference": -0.53, "mean_absolute_difference_as_percent_of_the_mean_size": 12.2, "mean_absolute_difference_in_changes_between_members_as_percent_of_their_mean_size": 150.0}, "ωB97M-V against r²SCAN+rVV10": {"on_each_member's_sign": {"agree": 3, "disagree": 0}, "on_each_pair's_order": {"agree": 1, "disagree": 0, "too_close_to_tell": 2}, "mean_difference": 0.08, "mean_absolute_difference_as_percent_of_the_mean_size": 1.8, "mean_absolute_difference_in_changes_between_members_as_percent_of_their_mean_size": 75.0}, "RPBE against r²SCAN+rVV10": {"on_each_member's_sign": {"agree": 3, "disagree": 0}, "on_each_pair's_order": {"agree": 1, "disagree": 1, "too_close_to_tell": 1}, "mean_difference": -1.86, "mean_absolute_difference_as_percent_of_the_mean_size": 42.8, "mean_absolute_difference_in_changes_between_members_as_percent_of_their_mean_size": 437.5}}}]}